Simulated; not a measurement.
{"formula": "ZnSnO3", "space_group": "R3c", "property": "Seebeck coefficient against doping and temperature", "of": {"carriers": "holes"}, "method": {"name": "Boltzmann equation at a constant relaxation time, on r²SCAN's bands with spin–orbit coupling", "program": "Our DFT code and BoltzTraP2 26.3.1", "known_error": "In our only tests with gaps over 1 eV in r²SCAN, on three oxides and TiCoSb, whose gaps reach 2.2 eV, it fell short of all 14 measured coefficients, typically by a third."}, "notes": ["BoltzTraP2 interpolated the bands from 106 k-points that symmetry leaves distinct, and misses further points near the edges by about 1 meV.", "Each mass is that of one parabolic band with as many holes and the same conductivity or Seebeck coefficient.", "The values without an axis are for grains of all orientations side by side.", "While one sign of carrier conducts, the coefficient depends on how the relaxation time changes with energy, and not on its length. The second set of values has scattering in proportion to the density of states, which in doped crystals missed measurements by more, nearly always falling short, and sometimes had the wrong sign.", "Doping only moves the Fermi level in the static crystal's bands, which is crude at 10²¹ per cm³. Phonon drag and polarons are left out, and whether the crystal can be so doped or so heated isn't calculated.", "The remaining notes are on the crystal's structure and ground state.", "The gap of an oxide of Zn, Cd, In or tetravalent Sn in r²SCAN is often half the real one."], "caution": "Some of these results are doubtful; see the notes after them.", "values": {"net_doping_per_cm3": [1e+18, 1e+19, 1e+20, 1e+21], "seebeck_coefficient_microvolt_per_K": {"300 K": [745, 547, 351, 168], "600 K": [827, 629, 431, 236], "900 K": [869, 671, 472, 275]}, "seebeck_coefficient_with_scattering_by_density_of_states_microvolt_per_K": {"300 K": [658, 461, 271, 116], "600 K": [763, 565, 368, 178], "900 K": [817, 619, 421, 226]}, "seebeck_coefficient_by_axis_microvolt_per_K": {"a": {"300 K": [742, 544, 349, 165], "600 K": [823, 624, 426, 231], "900 K": [864, 666, 468, 271]}, "c": {"300 K": [756, 558, 361, 178], "600 K": [843, 645, 447, 252], "900 K": [883, 685, 487, 290]}}, "conductivity_over_relaxation_time_1e18_per_ohm_m_s": {"300 K": [0.0076, 0.076, 0.76, 7.7], "600 K": [0.0066, 0.066, 0.65, 6.3], "900 K": [0.0052, 0.052, 0.51, 5.0]}, "conductivity_over_relaxation_time_by_axis_1e18_per_ohm_m_s": {"a": {"300 K": [0.0091, 0.091, 0.91, 9.2], "600 K": [0.0077, 0.076, 0.76, 7.3], "900 K": [0.0059, 0.059, 0.59, 5.6]}, "c": {"300 K": [0.0045, 0.045, 0.45, 4.8], "600 K": [0.0044, 0.044, 0.44, 4.3], "900 K": [0.0037, 0.037, 0.37, 3.6]}}, "fermi_level_below_the_valence_band_top_eV": {"300 K": [-0.15, -0.09, -0.03, 0.05], "600 K": [-0.37, -0.25, -0.13, 0.0], "900 K": [-0.61, -0.43, -0.25, -0.07]}, "conductivity_mass_in_electron_masses": {"300 K": [3.7, 3.7, 3.7, 3.7], "600 K": [4.3, 4.3, 4.3, 4.5], "900 K": [5.5, 5.5, 5.5, 5.7]}, "seebeck_mass_in_electron_masses": {"300 K": [7.0, 7.0, 7.1, 7.2], "600 K": [6.6, 6.6, 6.6, 6.5], "900 K": [6.1, 6.1, 6.1, 6.0]}, "highest_power_factor_over_relaxation_time_1e10_W_per_m_K2_s": {"300 K": 22, "600 K": 35, "900 K": 38}, "doping_at_that_power_factor_per_cm3": {"300 K": 1e+21, "600 K": 1e+21, "900 K": 1e+21}, "seebeck_coefficient_at_that_power_factor_microvolt_per_K": {"300 K": 168, "600 K": 236, "900 K": 275}, "gap_of_these_bands_eV": 1.99}, "structure": {"cell": {"a": 5.27, "c": 14.021}, "sites": [["Zn", "6a", 0, 0, 0], ["Sn", "6a", 0, 0, 0.2179], ["O", "18b", 0.0358, 0.3569, 0.2876]], "relaxed_in": "r²SCAN", "starting_structure": "a calculated one from the Materials Project"}, "ground_state": {"method": "r²SCAN", "program": "our DFT code", "energy_above_hull_meV_per_atom": 32, "magnetic_order": "none"}, "notes_on_the_results": {"notes": ["The bands have a gap of 1.99 eV, against a gap of 2.00 eV without spin–orbit coupling.", "Within 0.3 eV of their top, the valence bands have maxima at Γ (one valley), at Γ (one valley, 0.03 eV lower) and at the zone-boundary point k = (0, 0.5, 1) (3 valleys, 0.23 eV lower). Here k is in the reciprocal axes of the conventional cell. Valleys with a barrier of under 15 meV between them count as one.", "The highest power factor is sought among the dopings of 10¹⁷ to 10²¹ per cm³ that give the coefficient the carriers' own sign, and leave the Fermi level within 0.5 eV of the gap. At 300, 600 and 900 K it is still rising at one of those limits.", "The remaining notes are on the crystal's structure and ground state.", "Only estimates put some other structures of this formula higher, so one may still be lower. They rest partly on a stored DFT result in VASP's r²SCAN+rVV10, shifted by a fit to the scale of our DFT code's r²SCAN, and partly on a structure that a learned potential relaxed, and DFT didn't."]}, "run_times": {"this_property": ["Our DFT code, r²SCAN+SOC single point with band energies, 3 runs (10 atoms, 108 k-points): from 14 s (bands at 22 k-points) to 29 s (bands at 64 k-points) on 16 vCPUs (AMD EPYC), summing to 61 s.", "BoltzTraP2, band interpolation and Boltzmann transport (10 atoms, 20 bands, 106 irreducible k-points): 11 s on 4 vCPUs (AMD EPYC).", "BoltzTraP2, band interpolation and search for valleys (10 atoms, 20 bands, 106 irreducible k-points): 3 s on 4 vCPUs (AMD EPYC).", "Together these used 17 vCPU-minutes."]}}